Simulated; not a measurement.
{"material": "amorphous SiO₂/largely crystalline HfO₂ with an oxide layer of C, at 10.9×10¹⁴ cations/cm²", "family": "thinner and thicker dipole layers between amorphous silica and largely crystalline hafnia", "design": {"dopant": "C", "codopant": null, "share": 50, "cations": 12}, "added_cations_1e14_per_cm2": {"C": 10.88}, "method": "Learned potentials made this structure. NEP89 quenched the two films, and PET-MAD relaxed them, and then, with every mass set to 25 u, melted the middle of the stack at 5000 K, held it at 3200 K for 4.5 ps, cooled it to 1400 K in 9 ps and then to 100 K, and relaxed it. r²SCAN at 500 eV (PAW, Γ point, dipole correction) then relaxed it for up to 12 steps, towards 0.12 eV/Å. Atoms tagged 0 stayed where the potentials put them, and those tagged 2 moved as one body. The undoped stacks' and crystalline oxides' values were calculated beforehand in the DFT code, with the same PAW files. A threshold shift is the vacuum step of a blank, which is the same stack with a layer of HfO₂, less this stack's. In trials with C alone, at eight cations a cell, no chain of bonds joined the silica to the hafnia in 12 of 16 cells. The shift of such a cell is that of two separate faces with the oxide between them, and not of a bonded gate stack. About half of the carbon was free CO₂. The blank's layer has as many cations as this one. What HSE06 adds to the blank is taken from a blank with eight. No cell was tested for whether bonds still join the silica to the hafnia.", "check_against_measurements": "At this dose the method failed its check. With La, Al and Y, mean shifts from the blank were 0.37 V off, where predicting no shift gives 0.29, though the three came out in the measured order. From the stack with no layer, which wasn't the check's zero, they were 0.20 V off. The measured values were interpolated or scaled from other doses, and the other elements and quantities are unchecked at this one. No measured shift was compared for C.", "limits": "There is no silicon channel, gate metal or fixed charge, and the layer was put at the interface by hand. The potentials have no explicit long-range electrostatics. PET-MAD's energies favour large dipoles more than r²SCAN's do, so it probably exaggerates differences between layers. The slab's free faces can set its gap. The melt's height is fixed by an assumed volume for each oxide, which the added thickness mostly repeats.", "note": "This is one small glass. Its step scatters from glass to glass by 0.6 to 1.2 V, depending on the layer, so only the mean of many is a prediction. A state's shares are as the DFT code divides it among the atoms, and another division would give other shares.", "zero_of_the_shifts": "The blank only adds HfO₂ to HfO₂, which should shift nothing, yet its vacuum step lies 0.41 ± 0.05 V from that of the stack with no layer, for an unknown cause. So the zero of these shifts is unsure by about that much, and those from the blank were mostly more negative than the measured ones.", "r2SCAN": {"vacuum_step_hafnia_less_silica_eV": 0.518, "slab_gap_eV": 3.287, "highest_filled_state_shares": {"O": 0.95, "Si": 0.0, "Hf": 0.04, "C": 0.01}, "lowest_empty_state_shares": {"O": 0.68, "Si": 0.31, "Hf": 0.0, "C": 0.01}, "threshold_shift_V": -2.51, "largest_force_left_eV_per_angstrom": 0.872, "dopants": {"C": {"effective_coordination_number": 1.83, "oxygen_bond_angstrom": 1.156, "share_of_its_oxygens_on_Si": 0.0, "share_of_its_oxygens_on_Hf": 0.05}}, "Si_O_Si_bridges": 48, "oxygens_on_one_Si": 0, "O_O_bonds": 2}, "structure_from_the_learned_potentials": {"cell_angstrom": [10.5, 10.5, 33.0], "elements": "O O Si O Si Si Si O O O O Si O O O O O O O Si O Si O Si O Si Si O O Si O Si O O O O O Si O O Si O Si Si O O Si O O O O Si Si O O O Si O Si O O O O O O O O Si O Si Si O Hf O O Hf O Hf O O Hf O Hf O O O O O Hf Hf O O Hf O O O O Hf O O Hf O O O O O O O Hf Hf O O O O Hf O Hf O Hf Hf O O Hf Hf Hf O O Hf O O Hf O Hf O O O O Hf O Hf O O O O O O O O C O C C C O C O O C O O O C C O O O O C C C O C O O O O O O O O", "tags": "011100011011011010010101011011011011110001000101111110110001100010011101221111111222212112211211212112111122122121222221122211212222211122112121111111111111111111111111111111111111", "positions_angstrom": [[1.367, 3.552, 9.29], [1.581, 4.827, 11.692], [6.826, 4.961, 9.802], [4.995, 4.263, 12.566], [2.68, 0.043, 7.495], [1.785, 3.06, 7.793], [7.221, 2.867, 6.178], [4.36, 9.662, 13.192], [8.788, 8.764, 11.044], [1.906, 1.447, 7.726], [6.223, 9.589, 11.536], [3.964, 8.196, 12.575], [5.672, 4.278, 8.882], [0.314, 8.856, 14.129], [5.008, 6.999, 12.913], [3.459, 10.0, 8.841], [3.241, 2.562, 13.384], [0.466, 3.497, 6.868], [2.461, 7.602, 8.82], [1.649, 2.285, 13.301], [6.526, 1.433, 5.777], [1.032, 7.636, 13.305], [8.234, 2.994, 7.531], [7.632, 9.874, 10.798], [9.153, 5.465, 6.801], [5.751, 5.694, 12.337], [8.021, 1.195, 13.067], [6.089, 9.77, 7.011], [8.127, 0.776, 11.478], [5.53, 0.105, 12.612], [8.081, 5.749, 9.119], [10.397, 8.978, 11.045], [1.246, 2.276, 11.704], [5.876, 3.805, 6.391], [1.29, 0.903, 14.043], [0.547, 7.675, 11.749], [5.988, 5.988, 10.756], [1.884, 3.486, 10.803], [10.291, 7.312, 8.114], [7.688, 7.738, 7.589], [4.943, 3.433, 7.702], [9.22, 0.538, 13.932], [8.811, 6.591, 7.921], [9.366, 3.856, 6.648], [3.839, 0.305, 6.347], [3.713, 8.344, 10.981], [5.399, 0.698, 6.743], [3.483, 3.209, 10.766], [9.579, 4.702, 12.284], [7.201, 5.385, 13.018], [2.622, 7.815, 13.378], [0.526, 4.827, 12.956], [8.072, 4.176, 12.34], [5.242, 8.067, 8.801], [7.502, 3.892, 10.837], [0.836, 3.55, 13.923], [3.756, 8.474, 9.372], [8.5, 3.417, 5.259], [6.584, 8.789, 8.178], [5.09, 1.516, 11.925], [0.653, 6.167, 13.85], [1.533, 9.385, 7.198], [3.312, 3.668, 7.491], [7.314, 9.8, 9.227], [6.656, 0.555, 13.693], [0.505, 9.265, 9.591], [5.182, 1.82, 7.934], [0.142, 10.369, 13.562], [8.011, 2.796, 13.177], [4.263, 2.89, 12.156], [1.046, 8.33, 8.377], [0.27, 10.252, 11.955], [8.418, 9.638, 26.207], [4.92, 0.573, 27.734], [1.541, 7.799, 16.429], [1.548, 0.177, 22.433], [8.432, 6.805, 23.856], [4.91, 5.405, 22.479], [3.834, 0.661, 16.112], [4.917, 9.373, 24.069], [10.167, 2.816, 23.484], [10.165, 5.506, 25.925], [1.414, 4.387, 26.211], [3.168, 0.25, 25.922], [3.166, 5.497, 25.916], [8.366, 6.004, 16.102], [10.168, 0.255, 25.914], [10.196, 1.278, 16.886], [1.536, 5.431, 22.5], [6.668, 6.973, 27.307], [1.416, 0.572, 27.735], [6.621, 9.383, 22.135], [4.915, 0.173, 22.478], [1.413, 3.014, 27.685], [3.23, 1.368, 22.055], [5.506, 2.18, 16.634], [4.913, 3.015, 27.689], [8.28, 5.406, 22.395], [3.166, 2.971, 25.729], [8.392, 9.331, 24.034], [6.679, 2.726, 23.614], [8.415, 5.826, 27.741], [0.434, 7.161, 21.625], [1.423, 4.085, 24.058], [1.443, 9.34, 24.033], [1.391, 1.564, 23.897], [10.166, 8.228, 25.728], [6.667, 8.227, 25.724], [6.671, 7.967, 23.598], [10.168, 6.976, 27.313], [4.917, 5.824, 27.73], [4.917, 6.836, 23.921], [10.168, 2.979, 25.727], [8.4, 4.093, 24.014], [3.168, 6.97, 27.304], [3.167, 8.223, 25.72], [10.168, 1.722, 27.309], [6.669, 0.254, 25.917], [6.668, 1.72, 27.312], [3.159, 2.723, 23.613], [8.442, 1.564, 23.898], [8.418, 0.572, 27.735], [1.417, 9.637, 26.206], [3.167, 1.72, 27.313], [10.168, 8.077, 23.503], [4.919, 1.586, 23.926], [8.416, 8.267, 27.68], [3.174, 7.986, 23.611], [4.916, 8.265, 27.678], [8.419, 3.014, 27.683], [4.916, 4.382, 26.21], [6.668, 5.502, 25.919], [8.417, 4.389, 26.212], [3.206, 9.391, 22.149], [10.186, 4.548, 22.199], [6.586, 6.611, 22.031], [1.419, 8.266, 27.679], [4.918, 9.636, 26.206], [6.613, 1.363, 22.06], [8.288, 0.162, 22.44], [1.419, 5.825, 27.736], [8.377, 5.216, 19.979], [6.662, 2.975, 25.732], [1.397, 6.814, 23.935], [4.909, 4.117, 24.071], [0.413, 1.902, 21.614], [3.162, 4.145, 22.157], [5.898, 7.424, 18.909], [1.415, 2.789, 18.738], [9.475, 7.18, 21.633], [1.794, 8.978, 19.685], [9.182, 5.752, 19.319], [4.148, 4.879, 19.018], [9.453, 1.904, 21.646], [8.544, 10.181, 19.975], [8.823, 9.876, 18.935], [7.223, 7.833, 15.248], [4.664, 1.422, 16.373], [8.806, 2.98, 16.143], [2.988, 3.983, 16.062], [3.216, 6.62, 22.048], [6.264, 2.119, 19.437], [9.499, 2.13, 16.509], [2.122, 7.947, 19.301], [6.615, 4.128, 22.139], [0.506, 3.49, 18.913], [4.695, 5.006, 19.996], [3.84, 4.701, 15.742], [5.354, 8.382, 19.259], [7.792, 6.912, 15.664], [10.172, 9.785, 22.247], [2.676, 7.976, 16.572], [4.817, 9.348, 19.618], [4.689, 5.431, 15.44], [9.969, 6.283, 18.675], [7.329, 2.524, 19.232], [1.456, 10.035, 20.05], [5.194, 1.707, 19.626], [2.337, 2.112, 18.562], [3.811, 8.137, 16.746]]}, "structure_after_r2SCAN": {"cell_angstrom": [10.5, 10.5, 33.0], "elements": "O O Si O Si Si Si O O O O Si O O O O O O O Si O Si O Si O Si Si O O Si O Si O O O O O Si O O Si O Si Si O O Si O O O O Si Si O O O Si O Si O O O O O O O O Si O Si Si O Hf O O Hf O Hf O O Hf O Hf O O O O O Hf Hf O O Hf O O O O Hf O O Hf O O O O O O O Hf Hf O O O O Hf O Hf O Hf Hf O O Hf Hf Hf O O Hf O O Hf O Hf O O O O Hf O Hf O O O O O O O O C O C C C O C O O C O O O C C O O O O C C C O C O O O O O O O O", "tags": "011100011011011010010101011011011011110001000101111110110001100010011101221111111222212112211211212112111122122121222221122211212222211122112121111111111111111111111111111111111111", "positions_angstrom": [[1.367, 3.552, 9.29], [1.586, 4.818, 11.695], [6.832, 4.953, 9.804], [5.01, 4.238, 12.546], [2.68, 0.043, 7.495], [1.785, 3.06, 7.793], [7.221, 2.867, 6.178], [4.393, 9.628, 13.215], [8.797, 8.766, 11.038], [1.906, 1.447, 7.726], [6.237, 9.58, 11.541], [3.983, 8.178, 12.571], [5.672, 4.278, 8.882], [0.355, 8.845, 14.158], [5.016, 6.972, 12.923], [3.459, 10.0, 8.841], [3.239, 2.564, 13.397], [0.466, 3.497, 6.868], [2.461, 7.602, 8.82], [1.648, 2.284, 13.311], [6.526, 1.433, 5.777], [1.044, 7.628, 13.308], [8.234, 2.994, 7.531], [7.64, 9.872, 10.798], [9.153, 5.465, 6.801], [5.758, 5.671, 12.338], [8.043, 1.181, 13.076], [6.089, 9.77, 7.011], [8.142, 0.768, 11.482], [5.547, 0.087, 12.625], [8.081, 5.749, 9.119], [10.405, 8.973, 11.051], [1.239, 2.274, 11.714], [5.876, 3.805, 6.391], [1.307, 0.9, 14.051], [0.536, 7.667, 11.757], [5.996, 5.975, 10.76], [1.883, 3.476, 10.807], [10.291, 7.312, 8.114], [7.688, 7.738, 7.589], [4.943, 3.433, 7.702], [9.244, 0.531, 13.939], [8.811, 6.591, 7.921], [9.366, 3.856, 6.648], [3.839, 0.305, 6.347], [3.736, 8.349, 10.979], [5.399, 0.698, 6.743], [3.476, 3.18, 10.775], [9.59, 4.696, 12.285], [7.206, 5.363, 13.017], [2.63, 7.794, 13.332], [0.534, 4.826, 12.962], [8.086, 4.162, 12.343], [5.242, 8.067, 8.801], [7.516, 3.886, 10.836], [0.847, 3.554, 13.932], [3.756, 8.474, 9.372], [8.5, 3.417, 5.259], [6.584, 8.789, 8.178], [5.075, 1.487, 11.938], [0.656, 6.164, 13.855], [1.533, 9.385, 7.198], [3.312, 3.668, 7.491], [7.314, 9.8, 9.227], [6.675, 0.549, 13.689], [0.505, 9.265, 9.591], [5.182, 1.82, 7.934], [0.165, 10.355, 13.584], [8.035, 2.784, 13.182], [4.263, 2.869, 12.166], [1.046, 8.33, 8.377], [0.293, 10.233, 11.974], [9.127, 9.15, 26.214], [5.629, 0.085, 27.742], [2.873, 7.572, 16.372], [2.254, -0.296, 22.439], [9.155, 6.336, 23.882], [5.626, 4.952, 22.508], [3.527, 0.158, 16.463], [5.628, 8.891, 24.065], [10.889, 2.353, 23.512], [10.874, 5.018, 25.933], [2.122, 3.899, 26.218], [3.877, -0.238, 25.93], [3.875, 5.009, 25.924], [8.421, 6.423, 15.827], [10.877, -0.233, 25.922], [10.681, 1.684, 17.083], [2.247, 4.958, 22.481], [7.376, 6.485, 27.315], [2.124, 0.084, 27.743], [7.357, 8.906, 22.143], [5.626, -0.294, 22.488], [2.122, 2.526, 27.693], [3.938, 0.894, 22.064], [5.192, 1.781, 16.578], [5.621, 2.527, 27.697], [9.01, 4.941, 22.437], [3.874, 2.483, 25.736], [9.111, 8.854, 24.042], [7.383, 2.254, 23.612], [9.124, 5.338, 27.749], [1.196, 6.664, 21.54], [2.152, 3.605, 24.045], [2.155, 8.857, 24.033], [2.08, 1.079, 23.9], [10.875, 7.741, 25.736], [7.375, 7.739, 25.732], [7.386, 7.496, 23.616], [10.876, 6.488, 27.321], [5.626, 5.336, 27.738], [5.627, 6.358, 23.939], [10.877, 2.491, 25.735], [9.108, 3.617, 24.028], [3.876, 6.482, 27.311], [3.876, 7.735, 25.728], [10.877, 1.234, 27.316], [7.377, -0.234, 25.925], [7.377, 1.232, 27.32], [3.867, 2.257, 23.608], [9.142, 1.101, 23.906], [9.127, 0.084, 27.742], [2.126, 9.149, 26.214], [3.876, 1.232, 27.321], [10.89, 7.6, 23.52], [5.63, 1.116, 23.926], [9.125, 7.779, 27.688], [3.875, 7.51, 23.622], [5.625, 7.777, 27.686], [9.128, 2.526, 27.69], [5.625, 3.894, 26.218], [7.377, 5.014, 25.926], [9.126, 3.901, 26.22], [3.916, 8.908, 22.145], [10.89, 4.071, 22.228], [7.31, 6.147, 22.061], [2.128, 7.778, 27.687], [5.627, 9.148, 26.214], [7.325, 0.891, 22.048], [9.018, -0.305, 22.465], [2.128, 5.337, 27.744], [9.053, 4.866, 19.954], [7.371, 2.487, 25.739], [2.078, 6.327, 23.927], [5.617, 3.637, 24.067], [1.184, 1.406, 21.534], [3.891, 3.675, 22.132], [6.98, 7.729, 19.289], [2.243, 2.677, 19.262], [10.235, 6.678, 21.678], [2.764, 8.447, 19.718], [9.715, 5.579, 19.297], [5.056, 4.906, 18.821], [10.23, 1.408, 21.713], [9.358, 9.802, 19.987], [9.683, 9.587, 18.932], [7.628, 8.18, 14.528], [4.356, 0.972, 16.529], [9.155, 3.304, 16.42], [2.735, 3.65, 16.461], [3.93, 6.154, 22.071], [7.064, 2.068, 19.494], [9.918, 2.496, 16.753], [3.346, 7.526, 19.337], [7.339, 3.665, 22.136], [1.559, 3.608, 19.461], [5.478, 4.978, 19.866], [3.535, 4.332, 15.967], [6.362, 8.633, 19.65], [8.02, 7.297, 15.178], [10.885, 9.304, 22.249], [3.993, 7.814, 16.537], [5.721, 9.565, 19.946], [4.329, 5.014, 15.46], [10.344, 6.257, 18.606], [8.194, 2.116, 19.241], [2.171, 9.404, 20.031], [5.929, 2.008, 19.689], [2.953, 1.783, 19.02], [5.118, 8.051, 16.709]]}, "run_times": ["melt and quench of 2 cells with the learned potential PET-MAD, 64 runs (180 atoms): 2,877 to 6,051 s each on 4 vCPUs (AMD EPYC, Intel Xeon).", "r²SCAN relaxation, 117 runs (180 atoms): 285 to 1,718 s each on 16 vCPUs (AMD EPYC, Intel Xeon).", "HSE06 single point, 3 runs (180 atoms): 545 to 676 s each on 16 vCPUs (AMD EPYC).", "r²SCAN relaxation, 4 runs (180 atoms): 902 to 1,943 s each on 16 vCPUs (AMD EPYC, Intel Xeon)."]}